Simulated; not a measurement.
{"formula": "Th6AsSe2S3", "space_group": "C2/m", "property": "plasma frequency and Fermi velocity", "method": {"name": "r²SCAN", "program": "The DFT code and BoltzTraP2 26.3.1", "known_error": "In our tests on 28 metals, its plasma frequencies missed the measured ones by 13% in the median and were mostly too high, most of all in the magnets Fe and FeSn, at 1.7 and 2.6 times the measured."}, "notes": ["The sums over the Fermi surface are at 300 K, without spin–orbit coupling. The plasma frequency is Drude's, unscreened. All electrons are taken to have one mean free path λ, which isn't calculated. Correlations that make electrons heavier are left out."], "caution": "Some of these results are doubtful; see the notes after them.", "structure": {"cell": {"a": 7.151, "b": 12.385, "c": 7.18, "beta": 109.39}, "sites": [["Th", "4i", 0.2418, 0, 0.7342], ["Th", "8j", 0.246, 0.335, 0.7336], ["As", "2a", 0, 0, 0], ["Se", "4g", 0, 0.3331, 0], ["S", "2d", 0, 0.5, 0.5], ["S", "4h", 0, 0.1665, 0.5]], "relaxed_in": "r²SCAN", "starting_structure": "a calculated one from the Alexandria database"}, "values": {"plasma_frequency_eV": 4.33, "rms_fermi_velocity_1e5_m_per_s": 5.66, "resistivity_times_mean_free_path_1e-16_ohm_m2": 15.9, "lowest_plasma_frequency_eV": 3.89, "highest_plasma_frequency_eV": 4.55, "resistivity_times_mean_free_path_along_best_axis_1e-16_ohm_m2": 14.4, "resistivity_times_mean_free_path_along_worst_axis_1e-16_ohm_m2": 20.0}, "ground_state": {"method": "r²SCAN", "program": "dft", "energy_above_hull_meV_per_atom": 2, "magnetic_order": "none"}, "notes_on_the_results": {"notes": ["The plasma frequency is 4.55 eV along b, 4.51 along a and 3.89 normal to the ab plane, with a root mean square of 4.33. On their own k-mesh, these sums have 0.56 states per eV and atom at the Fermi level.", "The resistivity times λ is 14.4 × 10⁻¹⁶ Ω m² at 3° from a, 14.5 along b and 20.0 at 3° from the normal to the ab plane, with a harmonic mean of 15.9.", "A check of the slopes at some points suggests that the interpolation makes the plasma frequency about 5% too low."]}, "run_times": {"this_property": ["r²SCAN single point with band energies, 22 runs (12 atoms, 180 k-points): from 21 s (bands at 84 k-points) to 4.2 min (bands at 1,392 k-points) on 16 vCPUs (Intel Xeon), summing to 28 min.", "BoltzTraP2, band interpolation and Boltzmann transport, 4 runs (12 atoms, 9 bands): from 4 s (84 irreducible k-points) to 13 s (1,550 irreducible k-points) on 4 vCPUs (AMD EPYC), summing to 31 s.", "BoltzTraP2, band interpolation and Boltzmann transport, 2 runs (12 atoms, 9 bands): 42 s (4,057 irreducible k-points) and 7.7 min (12,530 irreducible k-points) on 32 vCPUs.", "Together these used 12 vCPU-hours."]}}